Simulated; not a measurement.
{"material": "CuAu(101) on OsB₂(110) (ruthenium diboride structure)", "family": "metal films on borides", "design": {"metal": "CuAu(101)", "substrate": "OsB2(110)"}, "interface": "CuAu(101) on OsB₂(110) (ruthenium diboride structure)", "metal_structure": "L1₀", "model": "A clean film on a clean face, at 0 K. It is strained to a common cell with at least six of its atoms to a layer, and never to a smaller one or a multiple of that, even where the two lattices match, so it usually meets the face at many different sites. The work of adhesion is the work to part them, or twice the metal's surface energy if that is less. The contact angle follows from it by the Young–Dupré equation.", "method": "r²SCAN+rVV10 with PAW at 450 eV, in the DFT code. The learned potential PET-MAD searched for the face's reconstruction and the film's placing, and DFT relaxed the lowest that it found, with the ceramic's lower half held and the film's outer layers rigid. There is no dipole correction. Each material's crystal and surface energy, and an insulator's band edges, were calculated once beforehand, and aren't among this design's timed runs.", "check_against_measurements": {"summary": "The work of adhesion was compared with published wetting, mostly read at second hand (Samsonov 1973, Passerone 2006 and 2007, and others). Nearly all is of liquid drops, whose works were divided by 0.78, the median ratio of the liquids' measured tensions to the calculated surface energies. On 18 pairs, changes were 1.21 J/m² off, against 1.36 for predicting none. All 18 were calculated to wet fully, though 13 were measured at over 90°, perhaps on oxidised faces. Each value is then twice the metal's surface energy, whatever the substrate. With one disputed pair, Cu on TiB₂, the method is no better than predicting no change. The height is unchecked. Those pairs are all on TiB₂, ZrB₂ and HfB₂, so the other borides are unchecked, as are films of Sb, Bi and compounds.", "properties": {"work of adhesion": {"bar": "missed, with an error in a change of 1.21 J/m² where at most 0.45 was allowed, and 55% of signs right where 80% were needed", "least_change_taken_as_resolved": "1.3 J/m²"}}}, "warnings": ["The film is perfectly ordered, and none of its elements is let gather at a face. Its contact angle is only formal."], "work_of_adhesion_J_per_m2": 2.81, "work_to_part_J_per_m2": 2.91, "work_to_part_before_sides_relax_J_per_m2": 3.15, "work_to_part_by_PET_MAD_J_per_m2": 2.1, "given_back_as_sides_relax_J_per_m2": {"film": 0.13, "ceramic": 0.11}, "contact_angle_degrees": 0, "metal_surface_energy_J_per_m2": 1.41, "ceramic_surface_energy_mean_of_both_faces_J_per_m2": 2.48, "first_layer_above_highest_ceramic_atom_angstrom": 1.86, "first_layer_to_nearest_ceramic_atom": {"Au–B": {"least_angstrom": 2.21, "mean_angstrom": 2.42, "film_atoms": 7, "film_atoms_near_the_least": 6, "near_means_within_angstrom": 0.35}, "Au–Os": {"least_angstrom": 2.78, "mean_angstrom": 2.96, "film_atoms": 7, "film_atoms_near_the_least": 6, "near_means_within_angstrom": 0.35}, "Cu–B": {"least_angstrom": 2.04, "mean_angstrom": 2.22, "film_atoms": 7, "film_atoms_near_the_least": 6, "near_means_within_angstrom": 0.35}, "Cu–Os": {"least_angstrom": 2.62, "mean_angstrom": 2.72, "film_atoms": 7, "film_atoms_near_the_least": 7, "near_means_within_angstrom": 0.35}}, "in_the_top_angstrom_of_a_cell_of_the_bare_face": "4 B and 2 Os", "area_angstrom2": 89.3, "film_principal_strains": [0.0246, -0.0351], "angle_as_laid_between_film_shortest_in_plane_bond_and_face_shortest_repeat_degrees": 26.8, "k_mesh": [5, 2, 1], "crystals": ["OsB₂ is indexed in Pmmn, with a = 2.871 Å, b = 4.674 Å, c = 4.071 Å, as DFT relaxed it. It started from the Crystallography Open Database's entry 1510804, which PET-MAD relaxed first.", "CuAu is indexed in P4/mmm, with a = 2.845 Å, c = 3.533 Å, as DFT relaxed it. It started from the Crystallography Open Database's entry 9004223, which PET-MAD relaxed first."], "structure_relaxed_by_PET_MAD": {"cell_angstrom": [[-5.485, 0.0, 0.0], [0.0, -16.285, 0.0], [0.0, 0.0, 27.932]], "elements": ["B", "B", "B", "B", "B", "B", "B", "B", "Os", "Os", "Os", "Os", "Os", "Os", "Os", "Os", "B", "B", "B", "B", "B", "B", "B", "B", "B", "B", "B", "B", "B", "B", "B", "B", "Os", "Os", "Os", "Os", "Os", "Os", "Os", "Os", "B", "B", "B", "B", "B", "B", "B", "B", "B", "B", "B", "B", "B", "B", "B", "B", "Os", "Os", "Os", "Os", "Os", "Os", "Os", "Os", "B", "B", "B", "B", "B", "B", "B", "B", "B", "B", "B", "B", "B", "B", "B", "B", "Os", "Os", "Os", "Os", "Os", "Os", "Os", "Os", "B", "B", "B", "B", "B", "B", "B", "B", "Cu", "Cu", "Cu", "Cu", "Cu", "Cu", "Cu", "Au", "Au", "Au", "Au", "Au", "Au", "Au", "Cu", "Cu", "Cu", "Cu", "Cu", "Cu", "Cu", "Au", "Au", "Au", "Au", "Au", "Au", "Au", "Cu", "Cu", "Cu", "Cu", "Cu", "Cu", "Cu", "Au", "Au", "Au", "Au", "Au", "Au", "Au", "Cu", "Cu", "Cu", "Cu", "Cu", "Cu", "Cu", "Au", "Au", "Au", "Au", "Au", "Au", "Au"], "positions_angstrom": [[-1.711, -10.739, 5.5], [-1.711, -6.668, 5.5], [-1.711, -2.596, 5.5], [-1.711, -14.81, 5.5], [-4.453, -9.619, 5.5], [-4.453, -5.548, 5.5], [-4.453, -1.476, 5.5], [-4.453, -13.69, 5.5], [-2.544, -8.766, 5.966], [-2.544, -4.695, 5.966], [-2.544, -0.624, 5.966], [-2.544, -12.838, 5.966], [-5.286, -11.592, 5.967], [-5.286, -7.52, 5.967], [-5.286, -3.449, 5.967], [-5.286, -15.663, 5.967], [-0.574, -9.599, 6.246], [-0.574, -5.528, 6.246], [-0.574, -1.456, 6.246], [-0.574, -13.67, 6.246], [-3.316, -10.759, 6.247], [-3.316, -6.688, 6.247], [-3.316, -2.616, 6.247], [-3.316, -14.83, 6.247], [-0.205, -10.737, 7.864], [-0.205, -6.666, 7.864], [-0.205, -2.594, 7.864], [-0.205, -14.808, 7.864], [-2.948, -9.62, 7.864], [-2.948, -5.548, 7.864], [-2.948, -1.477, 7.864], [-2.948, -13.691, 7.864], [-0.978, -8.764, 8.377], [-0.978, -4.693, 8.377], [-0.978, -0.621, 8.377], [-0.978, -12.835, 8.377], [-3.72, -11.592, 8.376], [-3.72, -7.521, 8.376], [-3.72, -3.449, 8.376], [-3.72, -15.663, 8.376], [-4.494, -9.614, 8.829], [-4.494, -5.542, 8.829], [-4.494, -1.471, 8.829], [-4.494, -13.685, 8.829], [-1.752, -10.743, 8.829], [-1.752, -6.672, 8.829], [-1.752, -2.6, 8.829], [-1.752, -14.814, 8.829], [-4.161, -10.739, 10.338], [-4.162, -6.668, 10.336], [-4.172, -2.598, 10.325], [-4.17, -14.812, 10.33], [-1.417, -9.616, 10.338], [-1.424, -5.546, 10.337], [-1.427, -1.474, 10.33], [-1.426, -13.688, 10.334], [-4.944, -8.778, 10.816], [-4.943, -4.706, 10.81], [-4.948, -0.635, 10.801], [-4.95, -12.849, 10.804], [-2.199, -11.581, 10.81], [-2.209, -7.51, 10.816], [-2.222, -3.442, 10.785], [-2.217, -15.656, 10.798], [-2.969, -9.616, 11.302], [-2.976, -5.539, 11.302], [-2.982, -1.473, 11.27], [-2.984, -13.689, 11.282], [-0.228, -10.742, 11.31], [-0.233, -6.672, 11.292], [-0.243, -2.604, 11.276], [-0.24, -14.817, 11.283], [-2.587, -10.731, 12.84], [-2.614, -6.665, 12.847], [-2.653, -2.597, 12.808], [-2.638, -14.81, 12.843], [-5.339, -9.623, 12.847], [-5.333, -5.555, 12.826], [-5.342, -1.486, 12.813], [-5.35, -13.704, 12.823], [-3.368, -8.762, 13.24], [-3.388, -4.67, 13.248], [-3.392, -0.593, 13.198], [-3.38, -12.818, 13.205], [-0.627, -11.613, 13.247], [-0.63, -7.528, 13.233], [-0.669, -3.459, 13.201], [-0.669, -15.695, 13.199], [-1.442, -9.61, 13.797], [-1.449, -5.53, 13.652], [-1.469, -1.473, 13.581], [-1.464, -13.687, 13.652], [-4.186, -10.762, 13.729], [-4.193, -6.675, 13.764], [-4.225, -2.583, 13.777], [-4.24, -14.806, 13.774], [-6.73, -1.009, 15.592], [-8.176, -15.215, 15.321], [-10.418, -3.603, 15.533], [-7.384, -8.272, 15.496], [-9.022, -5.723, 15.642], [-6.026, -10.446, 15.633], [-10.065, -12.615, 15.566], [-7.647, -3.429, 15.777], [-9.443, -1.227, 15.842], [-6.35, -5.859, 15.807], [-8.766, -10.411, 15.833], [-10.145, -8.035, 15.762], [-7.266, -12.819, 15.695], [-5.353, -15.066, 15.843], [-8.435, -2.186, 18.035], [-10.025, -16.164, 18.064], [-6.874, -4.529, 18.032], [-9.273, -9.14, 18.043], [-10.814, -6.824, 18.034], [-7.687, -11.493, 17.996], [-6.164, -13.764, 17.983], [-5.72, -2.182, 17.875], [-7.274, -16.1, 17.895], [-9.609, -4.492, 17.92], [-6.499, -9.146, 17.903], [-8.076, -6.847, 17.9], [-10.427, -11.475, 17.944], [-8.892, -13.821, 17.832], [-6.099, -0.737, 20.216], [-7.666, -14.696, 20.216], [-10.017, -3.064, 20.216], [-6.882, -7.717, 20.216], [-8.45, -5.39, 20.216], [-10.8, -10.043, 20.216], [-9.233, -12.37, 20.216], [-7.274, -3.064, 20.216], [-8.841, -0.737, 20.216], [-5.707, -5.39, 20.216], [-8.058, -10.043, 20.216], [-9.625, -7.717, 20.216], [-6.49, -12.37, 20.216], [-10.408, -14.696, 20.216], [-7.64, -1.653, 22.432], [-9.207, -15.611, 22.432], [-6.073, -3.979, 22.432], [-8.424, -8.632, 22.432], [-9.991, -6.306, 22.432], [-6.857, -10.958, 22.432], [-10.774, -13.285, 22.432], [-10.383, -1.653, 22.432], [-6.465, -15.612, 22.432], [-8.816, -3.979, 22.432], [-5.681, -8.632, 22.432], [-7.248, -6.306, 22.432], [-9.599, -10.958, 22.432], [-8.032, -13.285, 22.432]]}, "structure_relaxed_by_DFT": {"cell_angstrom": [[-5.485, 0.0, 0.0], [0.0, -16.285, 0.0], [0.0, 0.0, 27.932]], "elements": ["B", "B", "B", "B", "B", "B", "B", "B", "Os", "Os", "Os", "Os", "Os", "Os", "Os", "Os", "B", "B", "B", "B", "B", "B", "B", "B", "B", "B", "B", "B", "B", "B", "B", "B", "Os", "Os", "Os", "Os", "Os", "Os", "Os", "Os", "B", "B", "B", "B", "B", "B", "B", "B", "B", "B", "B", "B", "B", "B", "B", "B", "Os", "Os", "Os", "Os", "Os", "Os", "Os", "Os", "B", "B", "B", "B", "B", "B", "B", "B", "B", "B", "B", "B", "B", "B", "B", "B", "Os", "Os", "Os", "Os", "Os", "Os", "Os", "Os", "B", "B", "B", "B", "B", "B", "B", "B", "Cu", "Cu", "Cu", "Cu", "Cu", "Cu", "Cu", "Au", "Au", "Au", "Au", "Au", "Au", "Au", "Cu", "Cu", "Cu", "Cu", "Cu", "Cu", "Cu", "Au", "Au", "Au", "Au", "Au", "Au", "Au", "Cu", "Cu", "Cu", "Cu", "Cu", "Cu", "Cu", "Au", "Au", "Au", "Au", "Au", "Au", "Au", "Cu", "Cu", "Cu", "Cu", "Cu", "Cu", "Cu", "Au", "Au", "Au", "Au", "Au", "Au", "Au"], "positions_angstrom": [[-1.711, -10.739, 5.5], [-1.711, -6.668, 5.5], [-1.711, -2.596, 5.5], [-1.711, -14.81, 5.5], [-4.453, -9.619, 5.5], [-4.453, -5.548, 5.5], [-4.453, -1.476, 5.5], [-4.453, -13.69, 5.5], [-2.544, -8.766, 5.966], [-2.544, -4.695, 5.966], [-2.544, -0.624, 5.966], [-2.544, -12.838, 5.966], [-5.286, -11.592, 5.967], [-5.286, -7.52, 5.967], [-5.286, -3.449, 5.967], [-5.286, -15.663, 5.967], [-0.574, -9.599, 6.246], [-0.574, -5.528, 6.246], [-0.574, -1.456, 6.246], [-0.574, -13.67, 6.246], [-3.316, -10.759, 6.247], [-3.316, -6.688, 6.247], [-3.316, -2.616, 6.247], [-3.316, -14.83, 6.247], [-0.205, -10.737, 7.864], [-0.205, -6.666, 7.864], [-0.205, -2.594, 7.864], [-0.205, -14.808, 7.864], [-2.948, -9.62, 7.864], [-2.948, -5.548, 7.864], [-2.948, -1.477, 7.864], [-2.948, -13.691, 7.864], [-0.978, -8.764, 8.377], [-0.978, -4.693, 8.377], [-0.978, -0.621, 8.377], [-0.978, -12.835, 8.377], [-3.72, -11.592, 8.376], [-3.72, -7.521, 8.376], [-3.72, -3.449, 8.376], [-3.72, -15.663, 8.376], [-4.494, -9.614, 8.829], [-4.494, -5.542, 8.829], [-4.494, -1.471, 8.829], [-4.494, -13.685, 8.829], [-1.752, -10.743, 8.829], [-1.752, -6.672, 8.829], [-1.752, -2.6, 8.829], [-1.752, -14.814, 8.829], [-4.172, -10.73, 10.322], [-4.172, -6.662, 10.318], [-4.18, -2.592, 10.311], [-4.179, -14.804, 10.312], [-1.426, -9.626, 10.321], [-1.432, -5.557, 10.319], [-1.435, -1.485, 10.312], [-1.434, -13.698, 10.315], [-4.952, -8.766, 10.807], [-4.95, -4.696, 10.8], [-4.96, -0.627, 10.786], [-4.959, -12.839, 10.792], [-2.205, -11.591, 10.807], [-2.213, -7.518, 10.81], [-2.224, -3.452, 10.785], [-2.218, -15.666, 10.791], [-2.97, -9.624, 11.293], [-2.977, -5.547, 11.288], [-2.983, -1.479, 11.266], [-2.982, -13.699, 11.273], [-0.226, -10.737, 11.295], [-0.23, -6.661, 11.283], [-0.24, -2.599, 11.272], [-0.238, -14.812, 11.273], [-2.61, -10.73, 12.841], [-2.628, -6.666, 12.84], [-2.659, -2.596, 12.817], [-2.652, -14.809, 12.847], [-5.359, -9.619, 12.842], [-5.357, -5.546, 12.83], [-5.368, -1.473, 12.816], [-5.374, -13.692, 12.817], [-3.39, -8.754, 13.205], [-3.398, -4.666, 13.207], [-3.41, -0.591, 13.165], [-3.395, -12.817, 13.168], [-0.639, -11.605, 13.215], [-0.645, -7.53, 13.196], [-0.675, -3.45, 13.178], [-0.678, -15.682, 13.183], [-1.447, -9.613, 13.788], [-1.455, -5.542, 13.696], [-1.475, -1.478, 13.621], [-1.469, -13.699, 13.686], [-4.193, -10.759, 13.758], [-4.193, -6.657, 13.768], [-4.228, -2.56, 13.76], [-4.245, -14.789, 13.766], [-6.732, -1.006, 15.588], [-8.189, -15.198, 15.365], [-10.405, -3.597, 15.494], [-7.394, -8.242, 15.466], [-9.006, -5.716, 15.612], [-6.002, -10.41, 15.596], [-10.052, -12.604, 15.5], [-7.659, -3.418, 15.755], [-9.435, -1.206, 15.824], [-6.351, -5.817, 15.825], [-8.752, -10.404, 15.829], [-10.156, -8.008, 15.715], [-7.24, -12.797, 15.685], [-5.384, -15.074, 15.826], [-8.517, -2.235, 18.014], [-10.091, -16.203, 18.041], [-6.976, -4.556, 18.033], [-9.385, -9.164, 18.018], [-10.9, -6.886, 18.021], [-7.763, -11.546, 17.996], [-6.239, -13.797, 17.969], [-5.771, -2.221, 17.805], [-7.327, -16.138, 17.867], [-9.692, -4.541, 17.869], [-6.583, -9.195, 17.845], [-8.146, -6.883, 17.843], [-10.481, -11.508, 17.881], [-8.958, -13.859, 17.746], [-6.085, -0.721, 20.151], [-7.652, -14.68, 20.151], [-10.003, -3.047, 20.151], [-6.869, -7.7, 20.151], [-8.436, -5.374, 20.151], [-10.787, -10.027, 20.151], [-9.22, -12.353, 20.151], [-7.261, -3.048, 20.152], [-8.828, -0.721, 20.152], [-5.694, -5.374, 20.152], [-8.044, -10.027, 20.152], [-9.611, -7.7, 20.152], [-6.477, -12.353, 20.152], [-10.395, -14.68, 20.152], [-7.627, -1.636, 22.367], [-9.194, -15.595, 22.367], [-6.06, -3.963, 22.367], [-8.41, -8.616, 22.367], [-9.978, -6.289, 22.367], [-6.843, -10.942, 22.367], [-10.761, -13.269, 22.367], [-10.369, -1.636, 22.368], [-6.451, -15.595, 22.368], [-8.802, -3.963, 22.368], [-5.668, -8.616, 22.368], [-7.235, -6.289, 22.368], [-9.586, -10.942, 22.368], [-8.019, -13.269, 22.368]]}, "work_of_adhesion_is_capped": "The calculated work to part is larger than the metal's own work of cohesion, so the work of adhesion is the latter. The work to part is the interface's, and a margin of under about 0.1 J/m² doesn't settle which would break first.", "run_times": ["search of a film's placings with PET-MAD (152 atoms): 118 s on 16 vCPUs (AMD EPYC).", "r²SCAN+rVV10 relaxation of a slab, 5 runs (56 to 152 atoms): 260 to 580 s each on 16 vCPUs (AMD EPYC, Intel Xeon)."]}